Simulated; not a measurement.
{"formula": "SrFeF6", "space_group": "R-3m", "property": "electric field gradients and quadrupole couplings", "method": {"name": "r²SCAN+U (U = 2.5 eV on Fe)", "program": "dft", "known_error": "In our tests on 74 crystals, none a known magnet or with a U, 83 quadrupole couplings lay typically 10% from the measured ones, but small ones can be far off, and in four salts with nearly degenerate d orbitals Fe's Mössbauer splittings were mostly 1.6 to 3 times too large."}, "notes": ["The gradients are for atoms at rest. Vzz is the tensor's principal value of largest size. A coupling is the size of eQVzz/h, for the isotope's tabulated quadrupole moment Q (Stone, IAEA, INDC(NDS)-0833, 2021).", "The gradients are those of the magnetic state, whose order, uneven filling of the orbitals or slight distortion can give a site a gradient or an asymmetry that the structure's symmetry forbids. Where it makes a site's atoms differ, the largest is given. An NQR line leaves out the hyperfine field of that order, which would split it.", "The remaining notes are on the crystal's structure and ground state.", "r²SCAN+U can choose the wrong magnetic order, or give one to a crystal that really has none."], "caution": "Some of these results are doubtful; see the notes after them.", "structure": {"cell": {"a": 7.169, "c": 6.764}, "sites": [["Sr", "3a", 0, 0, 0], ["Fe", "3b", 0, 0, 0.5], ["F", "18h", 0.1176, 0.8824, 0.6674]], "relaxed_in": "r²SCAN+U (U = 2.5 eV on Fe)", "starting_structure": "a calculated one, made by putting other elements into a structure from the Materials Project or the Crystallography Open Database and relaxing it with the learned potential PET-OMat"}, "values": {"sites": {"Sr": {"Vzz_1e21_V_per_m2": 0.6, "asymmetry": 0.0, "Vzz_axis": "along c", "isotope": "87Sr", "quadrupole_coupling_size_MHz": 4.44, "highest_NQR_line_MHz": 0.739}, "Fe": {"Vzz_1e21_V_per_m2": -1.5, "asymmetry": 0.0}, "F": {"Vzz_1e21_V_per_m2": 13.7, "asymmetry": 0.32}}}, "ground_state": {"method": "r²SCAN+U", "program": "dft", "energy_above_hull_meV_per_atom": 11, "magnetic_order": "ferromagnetic", "kind_of_order_is_decided_in_this_method": false}, "notes_on_the_results": {"notes": ["At Fe and F, a coarser mesh of k-points may change the gradient by up to a quarter, or by 0.04 × 10²¹ V/m² where it is small.", "The remaining notes are on the crystal's structure and ground state.", "The crystal lies 11 meV per atom above another structure of this formula, one built by analogy in space group P-1.", "The magnetic order is undecided, since the lowest states are too close to rank with confidence.", "The Fe ions lie on a symmetry axis and, by a rough count from the net moment, may have their d level partly filled. Uniform strains that split it led to no clearly lower state, but no run started from a Jahn–Teller distortion that alternates from ion to ion. So r²SCAN+U could have missed a gap that needs such a distortion, or an order of the orbitals or charges.", "The electrons with a U may settle in several states, and this is the lowest that a search found in this cell.", "The crystal comes out as a metal with its U, which suits insulators: a U favours moments, and an order of charges or orbitals that would open a gap can be missed."]}, "run_times": {"this_property": ["r²SCAN+U single point with electric field gradients, 2 runs (8 atoms, spin-polarised): 27 s (2,250 k-points) and 58 s (4,320 k-points) on 16 vCPUs (AMD EPYC)."]}}